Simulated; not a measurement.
{"formula": "Sc2PdAl", "space_group": "P4/mmm", "property": "electric field gradients and quadrupole couplings", "method": {"name": "r²SCAN", "program": "our DFT code", "known_error": "In our tests on 74 crystals, 83 quadrupole couplings of various elements lay typically 10% from the measured ones, and within 25% four times in five, though small ones can be far off."}, "notes": ["The gradients are for atoms at rest. Vzz is the tensor's principal value of largest size. A coupling is the size of eQVzz/h, for the isotope's tabulated quadrupole moment Q (Stone, IAEA, INDC(NDS)-0833, 2021).", "The gradient at Pd is what is left of large parts that cancel. In our repeats of gradients over 0.3 × 10²¹ V/m² that passed our other checks, our DFT code's and VASP's sizes differed by over a quarter at 3 of 36 sites of Pd and 12 of 55 of Pt."], "caution": "Some of these results are doubtful; see the notes after them.", "values": {"sites": {"Sc": {"Vzz_1e21_V_per_m2": 0.45, "asymmetry": 0.0, "isotope": "45Sc", "quadrupole_coupling_size_MHz": 2.4, "highest_NQR_line_MHz": 0.514}, "Pd": {"Vzz_1e21_V_per_m2": -3.75, "asymmetry": 0.0, "isotope": "105Pd", "quadrupole_coupling_size_MHz": 59.9, "highest_NQR_line_MHz": 18.0}, "Al": {"Vzz_1e21_V_per_m2": -0.13, "asymmetry": 0.0, "Vzz_axis": "along c", "isotope": "27Al", "quadrupole_coupling_size_MHz": 0.45, "highest_NQR_line_MHz": 0.135}}}, "structure": {"cell": {"a": 3.365, "c": 6.57}, "sites": [["Sc", "2g", 0, 0, 0.2397], ["Pd", "1c", 0.5, 0.5, 0], ["Al", "1d", 0.5, 0.5, 0.5]], "relaxed_in": "r²SCAN", "starting_structure": "a calculated one from the Alexandria database"}, "ground_state": {"method": "r²SCAN", "program": "our DFT code", "energy_above_hull_meV_per_atom": 19, "magnetic_order": "none"}, "notes_on_the_results": {"notes": ["By Löwdin's projections, Al's p orbital along the axis of Vzz holds 0.95 electrons, and the two across it 0.85 each on average. These counts move charge from anions to cations, so they compare only between sites with like neighbours, and to about 0.03 electron. In our tests an imbalance of under 0.2 electron followed the gradient poorly.", "At Sc and Pd, a coarser mesh of k-points may change the gradient by up to a quarter, or by 0.04 × 10²¹ V/m² where it is small."]}, "run_times": {"this_property": ["Our DFT code, r²SCAN single point with electric field gradients (4 atoms, 13,750 k-points): 11 s on 16 vCPUs (AMD EPYC).", "Our DFT code, r²SCAN single point with electric field gradients (4 atoms, 5,202 k-points): 18 s on 4 vCPUs (AMD EPYC).", "Our DFT code, r²SCAN single point (4 atoms, 2,744 k-points): 15 s on 4 vCPUs (AMD EPYC).", "Together these used 5.1 vCPU-minutes."]}}